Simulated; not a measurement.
{"formula": "TbNbO4", "space_group": "C2/c", "property": "infrared spectrum", "method": {"name": "r²SCAN, from the harmonic vibrations at Γ and the Born charges", "program": "our DFT code", "known_error": "In our tests of r²SCAN on 200 measured infrared and Raman lines of 41 crystals, half of the frequencies were within 1.6% and nine in ten within 7%, soft ones worst, but no intensity was compared with a measurement; none of those tests used our PAW files with 4f in the core."}, "notes": ["By symmetry, the optical modes are 8Ag + 10Bg, seen in Raman spectra alone; and 7Au + 8Bu, seen in infrared spectra alone.", "Only a few kinds of bond are examined in naming a mode's motion, so it may also stretch others.", "The lines are at their harmonic, transverse frequencies. Stability away from Γ wasn't calculated. Intensities are areas, averaged over directions and for a mole of the formula as it's written. A relative one has the largest as 100, and is null where symmetry forbids the line. Brackets give the direction of the field that is absorbed. Only the main shares of the kinetic energy are given.", "The remaining notes are on the crystal's structure and ground state.", "Tb is calculated as trivalent, with its 4f electrons held in the core, so their moment and levels are left out. Its PAW file is pslibrary's, regenerated with an added f projector that was set by agreement with VASP.", "Tb's filled 4f level can really lie above the anions' bands, and narrow the gap greatly.", "The gap in r²SCAN is usually too narrow, unless a real 4f level lies inside it."], "caution": "Some of these results are doubtful; see the notes after them.", "structure": {"cell": {"a": 7.106, "b": 11.018, "c": 5.104, "beta": 131.81}, "sites": [["Tb", "4e", 0, 0.1284, 0.25], ["Nb", "4e", 0, 0.6081, 0.25], ["O", "8f", 0.1593, 0.2898, 0.6612], ["O", "8f", 0.2466, 0.4675, 0.1997]], "relaxed_in": "r²SCAN", "starting_structure": "a calculated one from the Materials Project"}, "values": {"infrared_active_lines": 15, "strongest_line_cm-1": 587, "its_intensity_km_per_mol": 1553, "total_intensity_km_per_mol": 6460, "highest_polar_longitudinal_frequency_cm-1": 843, "lines": [{"frequency_cm-1": 119, "symmetry": "Bg", "relative_intensity": null, "raman_active": true, "kinetic_energy": "Tb 80%, Nb 17%"}, {"frequency_cm-1": 121, "symmetry": "Ag", "relative_intensity": null, "raman_active": true, "kinetic_energy": "Tb 45%, Nb 41%"}, {"frequency_cm-1": 129, "symmetry": "Bg", "relative_intensity": null, "raman_active": true, "kinetic_energy": "Tb 90%"}, {"frequency_cm-1": 143, "symmetry": "Bu (⊥ b)", "relative_intensity": 37, "raman_active": false, "kinetic_energy": "O 85%", "motion": "bends NbO₄ groups"}, {"frequency_cm-1": 156, "symmetry": "Au (∥ b)", "relative_intensity": 1, "raman_active": false, "kinetic_energy": "Nb 48%, Tb 42%"}, {"frequency_cm-1": 171, "symmetry": "Bu (⊥ b)", "relative_intensity": 14, "raman_active": false, "kinetic_energy": "O 89%"}, {"frequency_cm-1": 180, "symmetry": "Ag", "relative_intensity": null, "raman_active": true, "kinetic_energy": "Tb 53%, O 23%, Nb 23%"}, {"frequency_cm-1": 187, "symmetry": "Bu (⊥ b)", "relative_intensity": 5, "raman_active": false, "kinetic_energy": "Tb 44%, Nb 43%"}, {"frequency_cm-1": 189, "symmetry": "Bg", "relative_intensity": null, "raman_active": true, "kinetic_energy": "Nb 57%, Tb 22%, O 21%", "motion": "shifts NbO₄ groups"}, {"frequency_cm-1": 202, "symmetry": "Bu (⊥ b)", "relative_intensity": 9, "raman_active": false, "kinetic_energy": "Tb 38%, Nb 36%, O 26%"}, {"frequency_cm-1": 219, "symmetry": "Bg", "relative_intensity": null, "raman_active": true, "kinetic_energy": "Nb 62%, O 34%", "motion": "shifts NbO₄ groups"}, {"frequency_cm-1": 239, "symmetry": "Au (∥ b)", "relative_intensity": 28, "raman_active": false, "kinetic_energy": "O 90%", "motion": "bends NbO₄ groups"}, {"frequency_cm-1": 240, "symmetry": "Ag", "relative_intensity": null, "raman_active": true, "kinetic_energy": "O 97%", "motion": "turns NbO₄ groups"}, {"frequency_cm-1": 282, "symmetry": "Au (∥ b)", "relative_intensity": 0, "raman_active": false, "kinetic_energy": "O 100%", "motion": "turns NbO₄ groups"}, {"frequency_cm-1": 327, "symmetry": "Bg", "relative_intensity": null, "raman_active": true, "kinetic_energy": "O 90%", "motion": "turns NbO₄ groups"}, {"frequency_cm-1": 329, "symmetry": "Ag", "relative_intensity": null, "raman_active": true, "kinetic_energy": "O 99%", "motion": "bends NbO₄ groups"}, {"frequency_cm-1": 339, "symmetry": "Ag", "relative_intensity": null, "raman_active": true, "kinetic_energy": "O 84%", "motion": "bends NbO₄ groups"}, {"frequency_cm-1": 341, "symmetry": "Bu (⊥ b)", "relative_intensity": 19, "raman_active": false, "kinetic_energy": "O 95%", "motion": "turns NbO₄ groups"}, {"frequency_cm-1": 375, "symmetry": "Bg", "relative_intensity": null, "raman_active": true, "kinetic_energy": "O 80%, Nb 19%", "motion": "turns NbO₄ groups"}, {"frequency_cm-1": 379, "symmetry": "Bu (⊥ b)", "relative_intensity": 20, "raman_active": false, "kinetic_energy": "O 94%", "motion": "turns NbO₄ groups"}, {"frequency_cm-1": 422, "symmetry": "Bg", "relative_intensity": null, "raman_active": true, "kinetic_energy": "O 97%", "motion": "bends NbO₄ groups"}, {"frequency_cm-1": 435, "symmetry": "Bg", "relative_intensity": null, "raman_active": true, "kinetic_energy": "O 100%", "motion": "stretches Tb–O"}, {"frequency_cm-1": 447, "symmetry": "Au (∥ b)", "relative_intensity": 28, "raman_active": false, "kinetic_energy": "O 92%", "motion": "bends NbO₄ groups"}, {"frequency_cm-1": 462, "symmetry": "Ag", "relative_intensity": null, "raman_active": true, "kinetic_energy": "O 99%", "motion": "bends NbO₄ groups"}, {"frequency_cm-1": 537, "symmetry": "Au (∥ b)", "relative_intensity": 4, "raman_active": false, "kinetic_energy": "O 98%", "motion": "bends NbO₄ groups"}, {"frequency_cm-1": 587, "symmetry": "Bu (⊥ b)", "relative_intensity": 100, "raman_active": false, "kinetic_energy": "O 75%, Nb 25%", "motion": "stretches Nb–O antisymmetrically"}, {"frequency_cm-1": 632, "symmetry": "Au (∥ b)", "relative_intensity": 53, "raman_active": false, "kinetic_energy": "O 91%", "motion": "stretches Nb–O antisymmetrically"}, {"frequency_cm-1": 660, "symmetry": "Bu (⊥ b)", "relative_intensity": 92, "raman_active": false, "kinetic_energy": "O 82%, Nb 18%", "motion": "stretches Nb–O antisymmetrically"}, {"frequency_cm-1": 661, "symmetry": "Bg", "relative_intensity": null, "raman_active": true, "kinetic_energy": "O 89%", "motion": "stretches Nb–O antisymmetrically"}, {"frequency_cm-1": 685, "symmetry": "Ag", "relative_intensity": null, "raman_active": true, "kinetic_energy": "O 87%", "motion": "stretches Nb–O antisymmetrically"}, {"frequency_cm-1": 702, "symmetry": "Bg", "relative_intensity": null, "raman_active": true, "kinetic_energy": "O 85%", "motion": "stretches Nb–O antisymmetrically"}, {"frequency_cm-1": 791, "symmetry": "Au (∥ b)", "relative_intensity": 6, "raman_active": false, "kinetic_energy": "O 99%", "motion": "stretches Nb–O symmetrically"}, {"frequency_cm-1": 812, "symmetry": "Ag", "relative_intensity": null, "raman_active": true, "kinetic_energy": "O 96%", "motion": "stretches Nb–O"}]}, "ground_state": {"method": "r²SCAN", "program": "our DFT code", "energy_above_hull_meV_per_atom": 0, "magnetic_order_without_4f_moments": "none"}, "notes_on_the_results": {"notes": ["The second strongest line, at 660 cm⁻¹, is 92% as strong as the strongest, so a small error could make them change places.", "The Born charges, as means over directions and each element's atoms, are 4.32 for Tb, 5.44 for Nb and −2.44 for O. A line's dipole needn't follow from the mean Born charges, since their principal values run from −4.07 to −1.32 for O."]}, "run_times": {"this_property": ["Our DFT code, r²SCAN DFPT Γ-point phonons, permittivity and Born charges with their ground state (12 atoms, 60 k-points, 72-point k-mesh for the field's response in a reduced basis, 192-point k-mesh for the sum of the electric susceptibility): 3.7 min on 16 vCPUs (Intel Xeon)."]}}